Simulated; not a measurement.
{"formula": "MgCdTe2", "space_group": "P-4m2", "property": "point defect", "of": {"defect": "Li on Mg's site"}, "method": {"name": "HSE06 supercell at one k-point, with the atoms held where r²SCAN+rVV10 left them after a search in PBEsol, and corrected for its size", "program": "VASP 6.6.1, with our DFT code for the band gap and the permittivities, and pydefect 0.10.1 for the correction", "known_error": "Only two deep acceptors' levels were checked, which were 0.06 and 0.13 eV deeper than measured; it binds localised holes less deeply than our study in r²SCAN, by up to 2 eV in the widest gaps."}, "notes": ["Charges from +1 to −1 were calculated, in a supercell of 48 atoms whose images lie 12.1 Å apart. There, at one mean-value k-point, away from Γ, VASP relaxed ten defect structures with PBEsol, and then, with r²SCAN+rVV10, the best at each charge that the defect held. A relaxation stops, often at its first step in the second functional, once it is predicted to gain under 4 meV more in the first or 8 meV in the second, and that gain is counted. One that runs out of steps may have up to 50 meV left. The size correction (after Kumagai and Oba) uses a static permittivity of 8.6 to 8.7 by axis.", "This Li has no valence electron left to give once the defect's charge is −1, so at +1 the further holes are on the host's atoms. Only the nearest neighbours are listed, so longer bonds may be left out.", "The remaining notes are on the crystal's structure and ground state.", "The gap in r²SCAN+rVV10 is typically 20 to 30% too narrow, by our tests.", "With spin–orbit coupling a gap in r²SCAN+rVV10 is usually too narrow, so it needn't be nearer the real one than the gap without."], "caution": "Some of these results are doubtful; see the notes after them.", "values": {"host_band_gap_eV": 2.37, "stable_charges": null, "transition_levels": [{"charges": "+1/-1", "above_valence_band_eV": null, "below_conduction_band_eV": null}]}, "structure": {"cell": {"a": 4.589, "c": 6.454}, "sites": [["Mg", "1a", 0, 0, 0], ["Cd", "1c", 0.5, 0.5, 0.5], ["Te", "2g", 0, 0.5, 0.2445]], "relaxed_in": "r²SCAN+rVV10", "starting_structure": "a calculated one from the Materials Project"}, "ground_state": {"method": "r²SCAN+rVV10", "program": "our DFT code", "energy_above_hull_meV_per_atom": 3, "magnetic_order": "none"}, "notes_on_the_results": {"notes": ["VASP then ran HSE06 on three of the defect's structures and on the perfect cell, with the atoms held. Those are the states that were stable in r²SCAN or might become so, and the hybrid hasn't tested any other charge. The valence-band top is the perfect cell's highest level, moved by r²SCAN's step from its k-point to the true top, and the gap of 2.4 eV is HSE06's by our DFT code. These values leave out spin–orbit coupling, which narrows the ground state's gap by 0.25 eV.", "As the Fermi level rises through the gap, the defect's charge seems to go from +1 to −1. (+1/−1) isn't settled: at a charge of 0, the study in r²SCAN, with self-interaction taken out, traps its hole, and the hybrid binds it less than that study does, and by under 0.6 eV if at all, on a structure from that study. Whatever that state's energy, the charges +1 and −1 cross 0.26 eV above the valence-band top and 2.11 eV below the conduction-band bottom, so the acceptor level is at least that deep. The charge of +1 may not be stable at all, since the state at a charge of 0 may lie lower.", "Counting from the valence-band top, the study from r²SCAN+rVV10's energies, in the same gap, has (0/−1) at 0.41 eV. That study's energy at a charge of 0 isn't plain r²SCAN's, whose self-interaction tends to spread a carrier. The trapped hole's energy is taken from its orbital, as calculated in the same structure without that carrier.", "At a charge of −1, it has 4 Te at 2.71 Å, where Mg had 4 Te at 2.78 Å. At a charge of +1, it has 4 Te at 2.59 to 2.76 Å, where Mg had 4 Te at 2.78 Å, and lies 0.5 Å off the site, and 2 Te atoms have moved 0.8 to 0.9 Å off their sites, and two Te have formed a bond of 2.85 Å.", "With self-interaction taken out, the study in r²SCAN traps a hole 0.41 eV from the valence-band top, at a charge of 0. Methods can differ by half an eV or more on such a carrier, even on one structure.", "These further numbers aren't settled. A state at a charge of 0 isn't counted, since a carrier is bound less than in r²SCAN with its self-interaction taken out. If it is counted, then by HSE06's own states, at +1, 0 and −1, the metastable (0/−1) lies 0.19 eV above the valence-band top. The energy of so spread a hole depends on the cell. At its one k-point, the perfect crystal's highest filled level lies 0.07 eV below the valence-band top, and the hole gains up to 0.08 eV by exchange with itself.", "No starting structure put a second hole into the first one's distortion, so a state with two may lie lower than any here, which would deepen its level or add one."]}, "run_times": {"this_property": ["Our DFT code, r²SCAN single point, 2 runs (4 atoms): 6 s (64 k-points) and 6 s (256 k-points) on 4 vCPUs (AMD EPYC).", "Our DFT code, r²SCAN single point with band energies, 3 runs (4 atoms): from 4 s (245 k-points, bands at 4 k-points) to 9 s (64 k-points, bands at 66 k-points) on 4 vCPUs, summing to 19 s.", "Our DFT code, HSE06 single point with band energies (4 atoms, 64 k-points, bands at 1 k-point): 11 s on 16 vCPUs (AMD EPYC).", "Our DFT code, r²SCAN DFPT Γ-point phonons, permittivity and Born charges with their ground state (4 atoms, 108 k-points, further k-points of its own for the field's response): 1.9 min on 4 vCPUs (Intel Xeon Platinum 8259CL).", "pydefect, finite-size charge corrections, 14 runs: 2 to 3 s each on 4 vCPUs, summing to 29 s.", "Its runs, timed or not, include those on the perfect crystal, and the semilocal search for the defect's structures."]}}